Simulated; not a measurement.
{"formula": "BaAu3In3", "space_group": "Pmmn", "property": "relaxed structure and formation energy", "method": {"name": "r²SCAN", "program": "dft", "known_error": "On alloys and other crystals with few anions or none in our tests, it missed measured formation enthalpies by 0.05 eV per atom and volumes by 1.5% on average. Its competing phases and elements may have used any of our builds. Put on one zero, their energies agreed within 0.13 meV per atom in nine of ten, but about one magnetic run in fifty ended in another state."}, "notes": ["A learned potential took the relaxation's first steps, and DFT finished it. No distortion of lower symmetry was looked for, except any that an order of spins or orbitals brings, so the crystal may be unstable against one.", "The values with spin–orbit coupling rest on a further run, with no atom moved. All the others leave it out.", "The hull is built from a list of measured and predicted phases of these elements, in the same method. Most of those were relaxed by a learned potential and then loosely by DFT, which in a few left the potential's cell as it was.", "In our tests the cohesive energies of 22 transition metals missed by 0.4 eV per atom on average, and a compound carries its elements' errors in proportion.", "The states at the Fermi level are averaged over about 0.1 eV.", "A label such as Au1 counts that element's sites, in the structure's order.", "The formation energy is relative to bcc Ba, fcc Au and tetragonal In.", "Our list of phases has no other structure of this formula, so none was compared."], "values": {"formation_energy_eV_per_atom": -0.584, "energy_above_hull_meV_per_atom": 0, "cohesive_energy_eV_per_atom": 3.37, "band_gap_eV": 0.0, "states_at_fermi_level_per_eV_per_atom": 0.38, "unenhanced_sommerfeld_coefficient_mJ_per_K2_per_mol_of_atoms": 0.9, "density_g_per_cm3": 10.49, "volume_Å3_per_atom": 24.26, "magnetic_order": "none", "formation_energy_with_spin_orbit_eV_per_atom": -0.59, "band_gap_with_spin_orbit_eV": 0.0, "states_at_fermi_level_with_spin_orbit_per_eV_per_atom": 0.39, "dimensions_of_bonding": 3, "is_polar": false, "nearest_neighbours_Å": {"Au–In": 2.76, "Ba–Au": 3.44}, "neighbours": {"Ba": "8 Au (4 at 3.44, 2 at 3.45 and 2 at 3.78 Å) and 6 In (4 at 3.65 and 2 at 3.86 Å)", "Au1": "7 In (4 at 2.84, 2 at 2.85 and 1 at 2.93 Å) and 2 Ba at 3.78 Å", "Au2": "4 In (1 at 2.76, 2 at 2.95 and 1 at 2.98 Å), 2 Au at 2.88 Å and 3 Ba (2 at 3.44 and 1 at 3.45 Å)", "In1": "7 Au (1 at 2.93, 4 at 2.95 and 2 at 2.98 Å)", "In2": "4 Au (1 at 2.76, 2 at 2.84 and 1 at 2.85 Å), 3 In (1 at 3.07 and 2 at 3.25 Å) and 3 Ba (2 at 3.65 and 1 at 3.86 Å) [2 more In at 3.66 Å]"}, "lowest_mixture_of_other_formulas": [{"formula": "BaAu3In4", "space_group": "P4/mmm", "share_of_atoms": 0.571, "formation_energy_eV_per_atom": -0.542, "structure_is_from": "Alexandria"}, {"formula": "BaAu2In2", "space_group": "Pnma", "share_of_atoms": 0.238, "formation_energy_eV_per_atom": -0.658, "structure_is_from": "the Materials Project"}, {"formula": "BaAu5In2", "space_group": "Pnma", "share_of_atoms": 0.191, "formation_energy_eV_per_atom": -0.493, "structure_is_by_analogy": true}], "energy_above_that_mixture_meV_per_atom": -24}, "structure": {"origin_choice": 2, "cell": {"a": 4.652, "b": 7.889, "c": 9.254}, "sites": [["Ba", "2a", 0.25, 0.25, 0.2309], ["Au", "2b", 0.25, 0.75, 0.4473], ["Au", "4e", 0.25, 0.025, 0.9107], ["In", "2b", 0.25, 0.75, 0.1307], ["In", "4e", 0.25, 0.0551, 0.6131]], "relaxed_in": "r²SCAN", "before_relaxation": {"source": "a calculated one, made by putting other elements into a structure from the Materials Project or the Crystallography Open Database and relaxing it with the learned potential PET-OMat", "space_group": "Pmmn", "origin_choice": 2, "cell": {"a": 4.69, "b": 8.035, "c": 9.374}, "sites": [["Ba", "2a", 0.25, 0.25, 0.2305], ["Au", "2b", 0.25, 0.75, 0.4509], ["Au", "4e", 0.25, 0.0271, 0.9114], ["In", "2b", 0.25, 0.75, 0.132], ["In", "4e", 0.25, 0.0554, 0.6145]]}}, "notes_on_the_results": {"notes": ["The relaxed crystal is itself among the listed phases, one built by analogy with a form of SrAu₃In₃.", "No lower state came from starting with parallel spins."]}, "run_times": {"relaxation_and_ground_state": ["The learned potential PET-MAD, first guess at the structure, which DFT may not use (14 atoms): 14 s on 4 vCPUs (AMD EPYC).", "r²SCAN single point (14 atoms, 45 k-points, spin-polarised): 12 s on 16 vCPUs (Intel Xeon).", "r²SCAN single point, 4 runs (14 atoms): from 11 s (108 k-points, light settings) to 43 s (108 k-points, spin-polarised, light settings) on 4 vCPUs, summing to 1.7 min.", "r²SCAN relaxation, 2 runs (14 atoms, 5 steps): 24 s (108 k-points) and 84 s (270 k-points) on 4 vCPUs.", "r²SCAN single point with band energies (14 atoms, 144 k-points, bands at 142 k-points): 44 s on 16 vCPUs (AMD EPYC).", "r²SCAN single point with density of states (14 atoms, 72 k-points, 576-point k-mesh for the density of states): 19 s on 16 vCPUs (AMD EPYC).", "r²SCAN+SOC single point with density of states (14 atoms, 72 k-points, 576-point k-mesh for the density of states): 47 s on 16 vCPUs (AMD EPYC).", "Together these used 48 vCPU-minutes."]}}